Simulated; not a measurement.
{"formula": "Fe2Rh6Ir", "space_group": "C2/m", "property": "magnetic ground state among collinear orders", "method": {"name": "r²SCAN", "program": "dft", "known_error": "On metals of V to Ni other than oxides and halides in our tests, it told rightly whether a magnet has a net moment or is an antiferromagnet in 82 of 96, made strong magnets' net moments 14% too large on average, and gave moments to 13 of 22 that have no magnetic order. Its competing phases and elements may have used any of our builds. Put on one zero, their energies agreed within 0.13 meV per atom in nine of ten, but about one magnetic run in fifty ended in another state."}, "notes": ["The moments are spins alone, and a site's is that within a sphere whose radius is about 0.4 of its atom's shortest bond.", "A label such as Rh1 counts that element's sites, in the structure's order.", "The values with spin–orbit coupling rest on a further run, with no atom moved and the spins started along c. All the others leave it out.", "r²SCAN puts the magnetic metals Cr, Fe and Co too low in energy beside many of their compounds, so one that has been made can seem unstable, most of all where that element is among its competing phases.", "Plain r²SCAN's moments in the antiferromagnetic metals that we tested were about right where the measured ones are large, but 1 to 2 μB too high where those are about 2 μB or less. Plain r²SCAN also gives moments, small or large, to many metals that have no magnetic order."], "caution": "Some of these results are doubtful; see the notes after them.", "values": {"magnetic_order": "antiferromagnetic", "kind_of_order_is_decided_in_this_method": true, "net_moment_μB_per_formula_unit": 0.0, "site_moments_μB": {"Fe": [3.27, -3.27], "Rh1": [0.42, -0.42], "Rh2": [0.04, -0.04], "Rh3": [0.42, -0.42]}, "with_spin_orbit": {"sizes_of_spin_moments_μB": {"Fe": 3.27, "Rh": {"from": 0.04, "to": 0.41}}}, "without_it_on_the_same_k_points": {"sizes_of_spin_moments_μB": {"Fe": 3.27, "Rh": {"from": 0.05, "to": 0.43}}}, "list_of_orders": [{"order": "the ground state's order (spins opposed in none of the Fe–Fe pairs at 2.70 Å, none at 3.72 Å, none at 4.61 Å and all at 4.67 Å)", "energy_meV_per_magnetic_atom": -32}, {"order": "spins opposed in none of the Fe–Fe pairs at 2.70 Å, none at 3.72 Å, all at 4.61 Å and none at 4.67 Å", "energy_meV_per_magnetic_atom": -26}, {"order": "spins opposed in none of the Fe–Fe pairs at 2.70 Å, none at 3.72 Å, all at 4.61 Å and all at 4.67 Å", "energy_meV_per_magnetic_atom": -18.3}, {"order": "parallel spins", "energy_meV_per_magnetic_atom": 0}, {"order": "spins opposed in all of the Fe–Fe pairs at 2.70 Å, none at 3.72 Å, half at 4.61 Å and half at 4.67 Å", "energy_meV_per_magnetic_atom": 57}]}, "structure": {"cell": {"a": 13.905, "b": 2.697, "c": 7.204, "beta": 115.38}, "sites": [["Fe", "4i", 0.1471, 0, 0.6632], ["Rh", "4i", 0.19, 0, 0.3332], ["Rh", "4i", 0.3339, 0, 0.0052], ["Rh", "4i", 0.48, 0, 0.6629], ["Ir", "2a", 0, 0, 0]], "relaxed_in": "r²SCAN", "starting_structure": "a calculated one from the Alexandria database"}, "ground_state": {"method": "r²SCAN", "program": "dft", "energy_above_hull_meV_per_atom": 73}, "notes_on_the_results": {"notes": ["By their coarse meshes of k-points, the list's energies can be several meV off.", "Spins are parallel out to 4.61 Å, and opposed in all of the Fe–Fe pairs at 4.65 Å and in none at 5.39 Å. The spins form (001) layers 2.1 to 4.4 Å apart, two up and two down.", "This is the lowest state found from 15 collinear starts. The list's distances and energies, per Fe, are from rougher runs with fewer k-points, on the structure relaxed from parallel spins. With the two compared states relaxed and with the full k-points, this state lies 35 meV per Fe below parallel spins. The list leaves out further states, from +3.3 up."]}}